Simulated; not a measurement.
{"formula": "BaMo6Te8", "space_group": "R-3", "property": "relaxed structure and formation energy", "method": {"name": "r²SCAN+rVV10", "program": "dft"}, "notes": ["A learned potential took the relaxation's first steps, and DFT finished it. No distortion of lower symmetry was looked for, except any that an order of spins or orbitals brings, so the crystal may be unstable against one.", "The values with spin–orbit coupling rest on a further run, with no atom moved. All the others leave it out.", "The hull is built from a list of measured and predicted phases of these elements, in the same method. Most of those were relaxed by a learned potential and then loosely by DFT, which in a few left the potential's cell as it was.", "In our tests the cohesive energies of 22 transition metals missed by 0.4 eV per atom on average, and a compound carries its elements' errors in proportion.", "The states at the Fermi level are averaged over about 0.1 eV.", "A label such as Te1 counts that element's sites, in the structure's order.", "The formation energy is relative to bcc Ba, bcc Mo and trigonal Te.", "Our list of phases has no other structure of this formula, so none was compared."], "values": {"formation_energy_eV_per_atom": -0.508, "energy_above_hull_meV_per_atom": 31, "cohesive_energy_eV_per_atom": 4.39, "band_gap_eV": 0.0, "states_at_fermi_level_per_eV_per_atom": 0.42, "unenhanced_sommerfeld_coefficient_mJ_per_K2_per_mol_of_atoms": 0.98, "density_g_per_cm3": 7.31, "volume_Å3_per_atom": 26.25, "magnetic_order": "none", "formation_energy_with_spin_orbit_eV_per_atom": -0.502, "band_gap_with_spin_orbit_eV": 0.0, "states_at_fermi_level_with_spin_orbit_per_eV_per_atom": 0.31, "dimensions_of_bonding": 3, "is_polar": false, "nearest_neighbours_Å": {"Mo–Te": 2.69, "Ba–Te": 3.26}, "neighbours": {"Ba": "8 Te (2 at 3.26 and 6 at 3.52 Å) [BaTe₈ cube]", "Mo": "5 Te at 2.69 to 3.01 Å and 4 Mo (2 at 2.69 and 2 at 2.71 Å)", "Te1": "3 Mo at 2.69 Å and 1 Ba at 3.26 Å", "Te2": "4 Mo at 2.77 to 3.01 Å and 1 Ba at 3.52 Å"}, "lowest_mixture_of_other_formulas": [{"formula": "Ba2Mo15Te19", "space_group": "R-3c", "share_of_atoms": 0.923, "formation_energy_eV_per_atom": -0.498, "structure_is_by_analogy": true}, {"formula": "MoTe2", "space_group": "P6_3/mmc", "share_of_atoms": 0.046, "formation_energy_eV_per_atom": -0.306, "structure_is_from": "the Materials Project"}, {"formula": "BaTe", "space_group": "Fm-3m", "share_of_atoms": 0.031, "formation_energy_eV_per_atom": -2.114, "structure_is_from": "the Materials Project"}], "energy_above_that_mixture_meV_per_atom": 31}, "structure": {"cell": {"a": 10.194, "c": 13.124}, "sites": [["Ba", "3a", 0, 0, 0], ["Mo", "18f", 0.0069, 0.1556, 0.4155], ["Te", "6c", 0, 0, 0.2484], ["Te", "18f", 0.006, 0.3585, 0.2494]], "relaxed_in": "r²SCAN+rVV10", "before_relaxation": {"source": "a guess, made by putting other elements into another crystal's structure, and relaxing or resizing it with learned potentials", "space_group": "R-3", "cell": {"a": 10.348, "c": 13.135}, "sites": [["Ba", "3a", 0, 0, 0], ["Mo", "18f", 0.007, 0.1535, 0.4159], ["Te", "6c", 0, 0, 0.2487], ["Te", "18f", 0.0097, 0.3638, 0.2508]]}}, "notes_on_the_results": {"notes": ["Through its 8 Te, Ba shares edges with 6 Mo, and corners with 18 Mo. Through its 5 Te, Mo shares edges with 1 Ba and 5 Mo, and corners with 3 Ba and 4 Mo (Mo–Te–Mo 124 to 139°).", "The relaxed crystal is itself among the listed phases, one built by analogy with a form of BaMo₆S₈.", "No lower state came from starting with parallel spins.", "Its Fermi level lies about 0.3 eV below a gap of about 0.7 eV, with 2 holes between them for every 15 atoms."], "on_the_method": {"known_error": "On compounds with a large volume per atom in our tests, it missed measured formation enthalpies by 0.06 eV per atom and volumes by 1.7% on average. Its competing phases and elements may have used any of our builds. Put on one zero, their energies agreed within 0.13 meV per atom in nine of ten, but about one magnetic run in fifty ended in another state."}}, "run_times": {"relaxation_and_ground_state": ["The learned potential PET-MAD, first guess at the structure, which DFT may not use (15 atoms): 11 s on 4 vCPUs (AMD EPYC).", "r²SCAN+rVV10 single point (15 atoms, 3×3×3 k-mesh, spin-polarised): 21 s on 4 vCPUs (Intel Xeon).", "r²SCAN+rVV10 single point, 4 runs (15 atoms): from 8 s (100 k-points, light settings) to 24 s (100 k-points, spin-polarised, light settings) on 16 vCPUs (Intel Xeon), summing to 72 s.", "r²SCAN+rVV10 relaxation (15 atoms, 108 k-points, 7 steps): 29 s on 16 vCPUs (Intel Xeon).", "r²SCAN+rVV10 single point with band energies (15 atoms, 112 k-points, bands at 112 k-points): 20 s on 16 vCPUs (Intel Xeon).", "r²SCAN+rVV10 single point with density of states (15 atoms, 54 k-points, 432-point k-mesh for the density of states): 22 s on 16 vCPUs (Intel Xeon).", "r²SCAN+rVV10+SOC single point with density of states (15 atoms, 54 k-points, 432-point k-mesh for the density of states): 73 s on 16 vCPUs (Intel Xeon).", "Together these used 60 vCPU-minutes."]}}